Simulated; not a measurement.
{"formula": "Sc6Zn5Al", "space_group": "Cmmm", "property": "relaxed structure and formation energy", "method": {"name": "r²SCAN", "program": "dft", "known_error": "On alloys and other crystals with few anions or none in our tests, it missed measured formation enthalpies by 0.05 eV per atom and volumes by 1.5% on average. Its competing phases and elements may have used any of our builds. Put on one zero, their energies agreed within 0.13 meV per atom in nine of ten, but about one magnetic run in fifty ended in another state."}, "notes": ["A learned potential took the relaxation's first steps, and DFT finished it. No distortion of lower symmetry was looked for, except any that an order of spins or orbitals brings, so the crystal may be unstable against one.", "The hull is built from a list of measured and predicted phases of these elements, in the same method. Most of those were relaxed by a learned potential and then loosely by DFT, which in a few left the potential's cell as it was.", "In our tests the cohesive energies of 22 transition metals missed by 0.4 eV per atom on average, and a compound carries its elements' errors in proportion.", "The states at the Fermi level are averaged over about 0.1 eV.", "A label such as Sc1 counts that element's sites, in the structure's order.", "The formation energy is relative to hcp Sc (ferromagnetic in r²SCAN, unlike the real metal; the moments lower that metal by about 40 meV per Sc atom), hcp Zn and fcc Al.", "Our list of phases has no other structure of this formula, so none was compared."], "structure": {"cell": {"a": 4.713, "b": 14.159, "c": 6.7}, "sites": [["Sc", "4k", 0, 0, 0.2445], ["Sc", "8n", 0, 0.3313, 0.248], ["Zn", "2b", 0.5, 0, 0], ["Zn", "4i", 0, 0.165, 0], ["Zn", "4j", 0, 0.163, 0.5], ["Al", "2c", 0.5, 0, 0.5]], "relaxed_in": "r²SCAN", "before_relaxation": {"source": "a calculated one from the Alexandria database", "space_group": "Cmmm", "cell": {"a": 4.734, "b": 14.232, "c": 6.736}, "sites": [["Sc", "4k", 0, 0, 0.2457], ["Sc", "8n", 0, 0.3317, 0.2484], ["Zn", "2b", 0.5, 0, 0], ["Zn", "4i", 0, 0.1656, 0], ["Zn", "4j", 0, 0.1643, 0.5], ["Al", "2c", 0.5, 0, 0.5]]}}, "values": {"formation_energy_eV_per_atom": -0.42, "energy_above_hull_meV_per_atom": 1, "cohesive_energy_eV_per_atom": 3.35, "band_gap_eV": 0.0, "states_at_fermi_level_per_eV_per_atom": 0.74, "unenhanced_sommerfeld_coefficient_mJ_per_K2_per_mol_of_atoms": 1.75, "density_g_per_cm3": 4.63, "volume_Å3_per_atom": 18.63, "magnetic_order": "none", "dimensions_of_bonding": 3, "is_polar": false, "nearest_neighbours_Å": {"Sc–Zn": 2.85, "Sc–Al": 2.91}, "neighbours": {"Sc1": "6 Zn (2 at 2.85 and 4 at 2.87 Å), 2 Al at 2.91 Å and 6 Sc (1 at 3.28, 4 at 3.36 and 1 at 3.42 Å)", "Sc2": "7 Zn at 2.88 to 2.92 Å, 1 Al at 2.93 Å and 6 Sc at 3.29 to 3.38 Å", "Zn1": "8 Sc (4 at 2.87 and 4 at 2.91 Å) and 4 Zn at 3.32 Å", "Zn2": "8 Sc (2 at 2.85 and 6 at 2.88 Å) and 6 Zn (2 at 3.32, 2 at 3.35 and 2 at 3.37 Å)", "Zn3": "8 Sc (2 at 2.87, 4 at 2.90 and 2 at 2.92 Å) and 2 Al at 3.30 Å", "Al": "8 Sc (4 at 2.91 and 4 at 2.93 Å) and 6 Zn (4 at 3.30 and 2 at 3.35 Å)"}, "lowest_mixture_of_other_formulas": [{"formula": "Sc5Zn4Al", "space_group": "P4/mmm", "share_of_atoms": 0.833, "formation_energy_eV_per_atom": -0.424, "structure_is_from": "Alexandria"}, {"formula": "ScZn", "space_group": "Pm-3m", "share_of_atoms": 0.167, "formation_energy_eV_per_atom": -0.407, "structure_is_from": "the Materials Project"}], "energy_above_that_mixture_meV_per_atom": 1}, "notes_on_the_results": {"notes": ["The relaxed crystal is itself among the listed phases, one from Alexandria.", "No lower state came from starting with parallel or opposed spins."]}, "run_times": {"relaxation_and_ground_state": ["The learned potential PET-MAD, first guess at the structure, which DFT may not use (12 atoms): 11 s on 4 vCPUs (AMD EPYC).", "r²SCAN single point, 12 runs (12 atoms): from 11 s (48 k-points, spin-polarised) to 34 s (144 k-points, spin-polarised, light settings) on 4 vCPUs (AMD EPYC), summing to 4.6 min.", "r²SCAN single point, 6 runs (spin-polarised, light settings): from 9 s to 15 s (both of those: 12 atoms, 144 k-points) on 16 vCPUs (AMD EPYC), summing to 69 s.", "r²SCAN relaxation (12 atoms, 162 k-points, 5 steps): 13 s on 16 vCPUs (AMD EPYC).", "r²SCAN single point with band energies (12 atoms, 192 k-points, bands at 190 k-points): 13 s on 16 vCPUs (AMD EPYC).", "Together these used 44 vCPU-minutes."]}}